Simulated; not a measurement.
{"property": "formation energy and charge levels of a defect in a 2D semiconductor or insulator", "host": "monolayer h-BN (honeycomb)", "formula": "BN", "defect": "an adatom of Sc", "symbol": "Sc_ad", "series": ["Adatoms on monolayer h-BN, with what is put in changing", "Monolayers with Sc as an adatom, with the host changing"], "method": "Plane-wave PAW DFT in our DFT code, on a free-standing monolayer that repeats only in its plane, with no symmetry and no vibrations. r²SCAN+rVV10 made 85 rough relaxations in a cell of 50 sites at one k-point, from different sites, remade bonds, random moves and net spins, and from the lowest neutral shapes among 120 relaxations in the learned potential PET-MAD and in another. r²SCAN+rVV10 relaxed the lowest few at each charge in the main cell of 162 sites at Γ, and HSE06, which has no dispersion here, relaxed the lowest few of those, and each charge's shape at the next. r²SCAN+rVV10 also tried HSE06's lowest. rev-vdW-DF2 relaxed only r²SCAN+rVV10's lowest, or failing that HSE06's. Each of these three functionals has its own lattice, which is held. Forces were brought under 0.025 eV/Å. The charges from −2 to +2 were tried. The screened hybrid is a single point on HSE06's structure. It is r²SCAN with a share of exact exchange that follows the sheet's calculated screening, from 18% at short range to 100% at long range. Spin–orbit coupling is only in the values that name it, which are single points with any moment along the normal. Each listed charge's lowest state in the main cell was tested by our DFT code's search for lower electronic states. A charged cell is corrected to a lone defect by our own form of the dielectric-slab correction (after Komsa and others, Phys. Rev. X 4, 031044), with r²SCAN+rVV10's static polarisabilities and the far atoms' potentials.", "lab_check_and_known_error": "This kind missed its lab check for levels, sites and ionisation energies, and passed it for the type of doping. The levels were measured by tunnelling in Mo and W dichalcogenides on substrates, while these sheets are free, and are themselves uncertain by 0.1 to 0.35 eV. With spin–orbit shifts added, HSE06's one-electron levels missed 21 measured depths by 0.30 eV on average (14% of the gap, against a mark of 10%), mostly by being shallower, and ordered 87% of clearly different pairs rightly. Its charge transition levels missed 12 by 0.29 eV (15%), the screened hybrid's by 0.27 (14%), and both ordered only 55% rightly. HSE06 had the measured type of doping in 24 of 26 cases, and the site, shape or spin in 10 of 14, some of them measured on thicker crystals, and two hosts' ionisation energies missed by 3% on average. Before doubtful measurements were set aside those were 25 of 29, 10 of 15 and, for three hosts, 6%. No formation energy was checked against a measurement. In r²SCAN+rVV10, and mostly in Mo and W dichalcogenides, a cell about twice as large moved formation energies and levels by 0.02 eV on average (under 1% of the mean energy or gap), though a shallow carrier's can move by 0.2. In that functional VASP repeated 49 formation energies to 0.02 eV on average (0.7% of their mean size), and 99 levels to under 0.01 eV (0.3% of the gap). In 59 cases from across this kind, a search with three times the starts found an HSE06 state that was over 0.1 eV lower (4% of a typical gap) at 10 of 195 charges, by up to 0.85 eV, though at none in a Mo or W dichalcogenide.", "definitions": "A defect counts as named while its guests stay near their sites and no other atom leaves its own by most of a bond. Other defects of the same atoms, such as swaps, weren't searched in full. Charge transition levels are thermodynamic, between the lowest shapes and spins found at each charge, and include the weakly screened energy of charging a sheet in vacuum. Of the band gaps, only the screened hybrid's and G₀W₀'s have that energy too, so a level just beyond another method's edge (a negative depth) can be inside a free sheet's gap. The screened hybrid's depths can be a few tenths of an eV too large, as its gap is mostly wider than G₀W₀'s and lacks spin–orbit coupling. A substrate or a dielectric would narrow the gap, and make donors and acceptors shallower. A carrier spreads over the cell if its mean weight on the outer half of the atoms is over 60% of that on all. A charge that is only such a carrier isn't counted, and a method that doesn't hold a charge has no value for its levels. A defect that is positive at mid-gap acts as a donor, and one that is negative as an acceptor, while a neutral one may still be a deep trap. There two charges are given where a level lies within 0.1 eV, and a neutral defect's spread carrier counts as given up. The screening length is 2π times the in-plane polarisability. One-electron levels are Kohn–Sham eigenvalues above that method's valence band, aligned by the far atoms with no charge correction. They're among the ten bands on either side of the last filled one, less those that spread over the cell. Without spin or spin–orbit coupling each holds two electrons. HSE06's solid reservoirs have r²SCAN+rVV10's cells, which are scaled to its own minimum unless they hold layers, chains or molecules. In a limit that is rich in one of the host's elements, the monolayer sets the other's, and no further compound is considered. A method in which the monolayer is unstable against its elements has no such limits. Heights count from the bent sheet, and nearest atoms are in Å from the defect's middle, with z along the normal. Moments are Hirshfeld's. A small v is a vacancy.", "notes": ["The bottom of this sheet's conduction band is a weakly bound state near the vacuum level, so depths from it are less sure.", "Sc_ad(0) is counted, in r²SCAN+rVV10 and the runs that start from it, with a net spin of 3 μB and another shape. There: One Sc lies 2.09 Å from the sheet's middle plane, in a hollow, with 3 N at 2.53 Å and 3 B at 2.54 Å.", "At the charge -2, HSE06 didn't hold a further electron at the defect."], "host_values": {"lattice_constants_Å": {"HSE06": [2.495], "r²SCAN+rVV10": [2.499], "rev-vdW-DF2": [2.509]}, "bonds_in_HSE06_Å": {"B–N": [1.44]}, "band_gap_eV": {"HSE06": 5.67, "screened hybrid": 7.72, "r²SCAN+rVV10": 5.21, "rev-vdW-DF2": 4.36, "r²SCAN+rVV10 with spin–orbit coupling": 5.21, "G₀W₀ from r²SCAN, on HSE06's structure": 7.34}, "valence_band_from_the_vacuum_eV": {"HSE06": -6.57, "screened hybrid": -7.85, "r²SCAN+rVV10": -6.04, "rev-vdW-DF2": -5.97, "r²SCAN+rVV10 with spin–orbit coupling": -6.04}, "static_screening_length_in_r²SCAN+rVV10_Å": 8.6, "formation_energy_eV_per_formula_unit": {"HSE06": -2.67, "r²SCAN+rVV10": -2.69, "rev-vdW-DF2": -2.55}}, "formation_energy_when_neutral_eV": {"caution": "Some of these results are doubtful; see the notes after them.", "from hcp Sc": {"HSE06": 3.51, "r²SCAN+rVV10": 3.51, "rev-vdW-DF2": 3.56}, "notes_on_the_results": {"caution": ["At the charge 0, r²SCAN+rVV10 has another shape or spin than HSE06, and rev-vdW-DF2 starts from that."]}}, "energy_released_as_the_free_neutral_atom_joins_the_sheet_eV": {"HSE06": 0.03, "r²SCAN+rVV10": 0.65, "rev-vdW-DF2": 0.56}, "charge_with_the_Fermi_level_at_mid_gap": {"HSE06": "0", "screened hybrid": "+1", "r²SCAN+rVV10": "0", "rev-vdW-DF2": "0"}, "charges_stable_within_the_gap": {"HSE06": [1, 0, -1], "screened hybrid": [2, 1, 0, -1]}, "charge_transition_levels": [{"transition": "(+2/+1)", "from_the_vacuum_eV": {"HSE06": -7.31, "screened hybrid": -7.49, "r²SCAN+rVV10": -7.38, "rev-vdW-DF2": -7.43, "r²SCAN+rVV10 with spin–orbit coupling": -7.38}, "above_the_valence_band_eV": {"HSE06": -0.74, "screened hybrid": 0.36, "r²SCAN+rVV10": -1.34, "rev-vdW-DF2": -1.46, "r²SCAN+rVV10 with spin–orbit coupling": -1.33}, "below_the_conduction_band_eV": {"HSE06": 6.41, "screened hybrid": 7.36, "r²SCAN+rVV10": 6.54, "rev-vdW-DF2": 5.82, "r²SCAN+rVV10 with spin–orbit coupling": 6.54}}, {"transition": "(+1/0)", "caution": "Some of these results are doubtful; see the notes after them.", "from_the_vacuum_eV": {"HSE06": -3.98, "screened hybrid": -3.84, "r²SCAN+rVV10": -4.02, "rev-vdW-DF2": -4.27, "r²SCAN+rVV10 with spin–orbit coupling": -4.02}, "above_the_valence_band_eV": {"HSE06": 2.59, "screened hybrid": 4.01, "r²SCAN+rVV10": 2.02, "rev-vdW-DF2": 1.7, "r²SCAN+rVV10 with spin–orbit coupling": 2.02}, "below_the_conduction_band_eV": {"HSE06": 3.08, "screened hybrid": 3.71, "r²SCAN+rVV10": 3.18, "rev-vdW-DF2": 2.66, "r²SCAN+rVV10 with spin–orbit coupling": 3.18}, "notes_on_the_results": {"caution": ["At the charge 0, r²SCAN+rVV10 has another shape or spin than HSE06, and rev-vdW-DF2 starts from that."]}}, {"transition": "(0/-1)", "caution": "Some of these results are doubtful; see the notes after them.", "from_the_vacuum_eV": {"HSE06": -1.08, "screened hybrid": -1.16, "r²SCAN+rVV10": -1.13, "rev-vdW-DF2": -1.57, "r²SCAN+rVV10 with spin–orbit coupling": -1.13}, "above_the_valence_band_eV": {"HSE06": 5.49, "screened hybrid": 6.69, "r²SCAN+rVV10": 4.91, "rev-vdW-DF2": 4.4, "r²SCAN+rVV10 with spin–orbit coupling": 4.91}, "below_the_conduction_band_eV": {"HSE06": 0.18, "screened hybrid": 1.03, "r²SCAN+rVV10": 0.29, "rev-vdW-DF2": -0.04, "r²SCAN+rVV10 with spin–orbit coupling": 0.29}, "notes_on_the_results": {"caution": ["In HSE06, the screened hybrid, r²SCAN+rVV10, rev-vdW-DF2 and r²SCAN+rVV10 with spin–orbit coupling electrons reach far into the cell's vacuum, so that state may not be bound. At the charge 0, r²SCAN+rVV10 has another shape or spin than HSE06, and rev-vdW-DF2 starts from that."]}}], "agreement_of_the_methods": "HSE06, r²SCAN+rVV10 and rev-vdW-DF2 agree on the sign of the formation energy from the elements, and span 0.05 eV, or 1% of the largest. HSE06, screened hybrid, r²SCAN+rVV10 and rev-vdW-DF2 disagree on its charge at mid-gap. From the vacuum, the 4 functionals' (+2/+1) levels span 0.18 eV, or 3% of HSE06's gap. From the vacuum, the 4 functionals' (+1/0) levels span 0.43 eV, or 8% of HSE06's gap. From the vacuum, the 4 functionals' (0/-1) levels span 0.49 eV, or 9% of HSE06's gap.", "states": [{"charge": 2, "method": "HSE06", "net_spin_μB": 1, "structure": "One Sc lies 1.94 Å from the sheet's middle plane, in a hollow, with 3 N at 2.31, 2.33 and 2.35 Å and 3 B at 2.49 (×2) and 2.51 Å. The sheet bends by 0.3 Å across the cell.", "largest_moments_μB": ["Sc 0.88"], "Bader_charges_e": ["Sc +1.62"], "one_electron_levels_in_the_gap_eV": {"HSE06": ["1.24: up, empty, 78% on Sc, 12% on N, 9% on B", "1.55: up, empty, 78% on Sc, 11% on N, 10% on B", "1.83: up, empty, 94% on Sc", "2.16: up, empty, 87% on Sc, 8% on N, 5% on B", "2.41: up, empty, 84% on Sc, 8% on B, 8% on N", "4.46: up, empty, 46% on B, 29% on N, 25% on Sc", "4.62: up, empty, 39% on Sc, 33% on B, 28% on N", "4.94: up, empty, 49% on B, 29% on N, 22% on Sc", "5.00: up, empty, 57% on B, 28% on N, 15% on Sc", "5.08: up, empty, 63% on B, 30% on N, 7% on Sc", "1.74: down, empty, 76% on Sc, 13% on N, 10% on B", "1.88: down, empty, 75% on Sc, 13% on B, 12% on N", "2.18: down, empty, 93% on Sc", "2.48: down, empty, 64% on Sc, 21% on B, 15% on N", "2.60: down, empty, 86% on Sc, 8% on N, 6% on B", "2.72: down, empty, 85% on Sc, 8% on N, 7% on B", "4.79: down, empty, 41% on B, 32% on Sc, 27% on N", "4.87: down, empty, 38% on Sc, 34% on B, 28% on N", "5.06: down, empty, 57% on B, 31% on N, 13% on Sc", "5.13: down, empty, 60% on B, 29% on N, 11% on Sc"], "r²SCAN+rVV10 with spin–orbit coupling": ["0.25: empty", "0.45: empty", "0.80: empty", "0.87: empty", "1.11: empty", "1.51: empty", "1.58: empty", "1.67: empty", "1.73: empty", "1.88: empty", "2.09: empty", "3.74: empty", "3.92: empty", "4.05: empty", "4.19: empty", "4.29: empty", "4.36 (×2): empty", "4.40: empty", "4.45: empty"]}, "charge_correction_eV": 3.92, "nearest_atoms": ["Sc 0.00 0.00 2.18", "N 1.24 0.71 0.36", "N 0.00 -1.44 0.35", "N -1.24 0.71 0.32", "B -1.29 -0.75 0.18", "B -0.01 1.48 0.17", "B 1.28 -0.75 0.16"], "next_states_found": [{"higher_by_eV": {"HSE06": 0.23}, "net_spin_μB": 1, "structure": "One Sc lies 1.91 Å from the sheet's middle plane, in line with a site of B along the normal, with 1 B at 2.13 Å and 3 N at 2.33 Å."}]}, {"charge": 1, "method": "HSE06", "net_spin_μB": 2, "structure": "One Sc lies 2.15 Å from the sheet's middle plane, in a hollow, with 3 N at 2.49, 2.51 and 2.56 Å and 3 B at 2.64 Å.", "largest_moments_μB": ["Sc 1.70", "B 0.05"], "Bader_charges_e": ["Sc +0.94"], "one_electron_levels_in_the_gap_eV": {"HSE06": ["1.06: up, filled, 86% on Sc, 7% on B, 7% on N", "1.51: up, filled, 82% on Sc, 10% on N, 8% on B", "3.46: up, empty, 84% on Sc, 9% on B, 7% on N", "3.54: up, empty, 81% on Sc, 11% on B, 8% on N", "3.94: up, empty, 87% on Sc, 7% on N, 6% on B", "4.10: up, empty, 82% on Sc, 9% on B, 8% on N", "5.16: up, empty, 39% on B, 34% on Sc, 27% on N", "5.26: up, empty, 46% on Sc, 28% on B, 25% on N", "3.60: down, empty, 74% on Sc, 14% on N, 12% on B", "4.05: down, empty, 59% on Sc, 26% on B, 15% on N", "4.45: down, empty, 46% on Sc, 36% on B, 19% on N", "4.50: down, empty, 82% on Sc, 10% on B, 8% on N", "4.82: down, empty, 81% on Sc, 11% on B, 8% on N", "4.90: down, empty, 81% on Sc, 11% on B, 8% on N"], "r²SCAN+rVV10 with spin–orbit coupling": ["1.17: filled", "1.25: filled", "2.44: empty", "2.61: empty", "2.91: empty", "3.10 (×2): empty", "3.24: empty", "3.61: empty", "3.72: empty", "3.96 (×2): empty", "4.41: empty", "4.48: empty", "4.96: empty", "4.99: empty", "5.06 (×4): empty", "5.08 (×2): empty"]}, "charge_correction_eV": 0.97, "nearest_atoms": ["Sc 0.00 0.00 2.26", "N 1.20 0.72 0.20", "N -0.03 -1.42 0.18", "N -1.28 0.73 0.16", "B -1.31 -0.72 0.09", "B -0.04 1.48 0.08", "B 1.23 -0.72 0.05"], "next_states_found": [{"higher_by_eV": {"HSE06": 0.27}, "net_spin_μB": 2, "structure": "One Sc lies 2.45 Å from the sheet's middle plane, in line with a site of N along the normal, with 1 N at 2.28 Å and 3 B at 2.87 (×2) and 2.88 Å. The sheet bends by 0.2 Å across the cell."}]}, {"charge": 0, "method": "HSE06", "net_spin_μB": 1, "structure": "One Sc lies 4.10 Å from the sheet's middle plane, in line with a site of N along the normal, with 1 N at 4.10 Å and 3 B at 4.30, 4.33 and 4.41 Å. No covalent bond's length joins the Sc to the sheet.", "largest_moments_μB": ["Sc 0.99"], "Bader_charges_e": ["Sc +0.06"], "one_electron_levels_in_the_gap_eV": {"HSE06": ["1.83: up, filled, 99% on Sc", "2.19: up, filled, 92% on Sc", "4.54: up, empty, 98% on Sc", "4.65 (×2): up, empty, 97% on Sc", "5.11: up, empty, 97% on Sc", "5.19: up, empty, 75% on Sc, 12% on B, 12% on N", "5.31 (×2): up, empty, 71% on Sc, 15% on N, 14% on B", "2.39: down, filled, 92% on Sc", "4.83: down, empty, 97% on Sc", "4.95 (×2): down, empty, 96% on Sc", "5.09: down, empty, 80% on Sc, 10% on B, 10% on N", "5.33: down, empty, 97% on Sc", "5.45: down, empty, 66% on Sc, 17% on B, 17% on N", "5.55: down, empty, 50% on Sc, 25% on B, 25% on N"], "r²SCAN+rVV10 with spin–orbit coupling": ["2.67: filled", "3.07 (×2): filled", "4.35: empty", "4.48: empty", "4.55 (×2): empty", "4.85 (×2): empty", "5.18: empty"]}, "nearest_atoms": ["Sc 0.00 0.00 4.09", "N -0.15 0.15 -0.01", "B -0.15 -1.29 -0.01", "B 1.10 0.87 -0.01", "B -1.39 0.87 -0.01"], "next_states_found": [{"higher_by_eV": {"HSE06": 0.1}, "net_spin_μB": 3, "structure": "One Sc lies 2.10 Å from the sheet's middle plane, in a hollow, with 3 N at 2.53 Å and 3 B at 2.55 Å."}, {"higher_by_eV": {"HSE06": 0.3}, "net_spin_μB": 3, "structure": "One Sc lies 2.39 Å from the sheet's middle plane, in line with a site of N along the normal, with 1 N at 2.39 Å and 3 B at 2.76 (×2) and 2.78 Å. The sheet bends by 0.2 Å across the cell."}]}, {"charge": -1, "method": "HSE06", "net_spin_μB": 2, "structure": "One Sc lies 2.40 Å from the sheet's middle plane, in line with a site of N along the normal, with 1 N at 2.39 Å and 3 B at 2.73 Å. The sheet bends by 0.3 Å across the cell.", "largest_moments_μB": ["Sc 1.09", "B 0.15", "B 0.15", "B 0.15", "N 0.08"], "Bader_charges_e": ["Sc -0.01"], "one_electron_levels_in_the_gap_eV": {"HSE06": ["0.21: up, filled, 88% on N, 12% on B", "4.12: up, filled, 72% on Sc, 14% on N, 13% on B", "4.26 (×2): up, filled, 55% on Sc, 28% on B, 17% on N", "0.17: down, filled, 88% on N, 11% on B", "0.26: down, filled, 87% on N, 13% on B", "4.41: down, filled, 79% on Sc, 11% on N, 10% on B"], "r²SCAN+rVV10 with spin–orbit coupling": ["0.15 (×2): filled", "0.23 (×2): filled", "3.64: filled", "3.88 (×2): filled", "3.98: filled"]}, "charge_correction_eV": 1.06, "nearest_atoms": ["Sc 0.00 0.00 2.65", "N 0.00 0.00 0.26", "B 0.00 -1.44 0.34", "B 1.25 0.73 0.34", "B -1.25 0.73 0.34"], "next_states_found": [{"higher_by_eV": {"HSE06": 0.12}, "net_spin_μB": 2, "structure": "One Sc lies 2.17 Å from the sheet's middle plane, in a hollow, with 3 B at 2.57 Å and 3 N at 2.60 Å."}, {"higher_by_eV": {"HSE06": 0.2}, "net_spin_μB": 0, "structure": "One Sc lies 2.40 Å from the sheet's middle plane, with 1 N at 2.40 Å and 2 B at 2.58 and 2.60 Å. The sheet bends by 0.4 Å across the cell. Its moments are opposed (a broken-symmetry state), so this isn't a true gap between multiplets."}]}], "lowest_neutral_shapes_of_the_search": [{"method": "r²SCAN+rVV10, roughly, in the small cell", "above_the_lowest_eV": 0.0, "net_spin_μB": 3, "structure": "One Sc lies 2.09 Å from the sheet's middle plane, in a hollow, with 3 N at 2.53 Å and 3 B at 2.54 Å."}, {"method": "r²SCAN+rVV10, roughly, in the small cell", "above_the_lowest_eV": 0.21, "net_spin_μB": 3, "structure": "One Sc lies 2.33 Å from the sheet's middle plane, in line with a site of N along the normal, with 1 N at 2.37 Å and 3 B at 2.70 (×2) and 2.77 Å."}, {"method": "r²SCAN+rVV10, roughly, in the small cell", "above_the_lowest_eV": 0.27, "net_spin_μB": 1, "structure": "One Sc lies 2.52 Å from the sheet's middle plane, in line with a site of N along the normal, with 1 N at 2.45 Å and 3 B at 2.79, 2.92 and 3.01 Å."}], "run_times": ["r²SCAN+rVV10 single point in our DFT code (50 atoms): 9 s on 4 vCPUs (AMD EPYC).", "r²SCAN+rVV10 rough relaxations of the search, up to eight in turn, in our DFT code, 19 runs (51 atoms): 187 to 4,587 s each on 4 vCPUs (AMD EPYC, Intel Xeon).", "relaxations with a learned potential, and not DFT (51 atoms): 9 s on one shared H100.", "relaxations with the learned potential PET-MAD, and not DFT (51 atoms): 68 s on 16 vCPUs (Intel Xeon).", "r²SCAN+rVV10 single point in our DFT code, 6 runs (162 to 163 atoms): 28 to 401 s each on 16 vCPUs (AMD EPYC, Intel Xeon).", "r²SCAN+rVV10 relaxation in our DFT code, 13 runs (163 atoms): 152 to 6,057 s each on 16 vCPUs (AMD EPYC, AMD EPYC 9755, Intel Xeon).", "HSE06 single point in our DFT code (162 atoms): 16 s on one H200.", "HSE06 relaxation in our DFT code, 8 runs (163 atoms): 353 to 2,866 s each on 16 vCPUs (AMD EPYC, AMD EPYC 9R45, Intel Xeon).", "HSE06 relaxation in our DFT code, 6 runs (163 atoms): 28 to 243 s each on one H100.", "HSE06 search for a lower electronic state in our DFT code, 4 runs (163 atoms): 43 to 186 s each on one H100.", "r²SCAN+rVV10 search for a lower electronic state in our DFT code, 5 runs (163 atoms): 187 to 1,242 s each on 16 vCPUs (AMD EPYC, Intel Xeon).", "screened hybrid single point in our DFT code (162 atoms): 33 s on one H200.", "screened hybrid single point with a search for a lower electronic state in our DFT code, 4 runs (163 atoms): 140 to 368 s each on one H100.", "rev-vdW-DF2 single point in our DFT code (162 atoms): 27 s on 16 vCPUs (AMD EPYC).", "rev-vdW-DF2 relaxation with a search for a lower electronic state in our DFT code, 4 runs (163 atoms): 401 to 925 s each on 16 vCPUs (AMD EPYC, Intel Xeon).", "r²SCAN+rVV10 spin–orbit single point in our DFT code (162 atoms): 14 s on one H200.", "r²SCAN+rVV10 spin–orbit single point with a search for a lower electronic state in our DFT code, 4 runs (163 atoms): 32 to 78 s each on one H100."]}